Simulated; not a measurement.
{"formula": "C16H12BrNO2", "space_group": "P-1", "property": "orbital make-up of the electronic states", "method": {"name": "r²SCAN+rVV10, with Löwdin's projections of the states", "program": "our DFT code", "known_error": "In our tests on 61 crystals, our DFT code and VASP agreed within 0.05 eV on a centre and 1 point on a share nine times in ten, but another choice of orbitals often changes a share by 10 to 60% of itself, and typically moves a centre by 0.1 eV, or by 0.3 for an early metal's d and 0.7 for a metal's p."}, "notes": ["Our DFT code projects the states on free atoms' orbitals, made orthogonal by Löwdin's method, and our own script averages over energy, so counts and shares are approximate.", "A shell's centre is the mean energy of the middle 80% of its filled states, over all its element's atoms, and its marks are the means around their 10% and 90% points. Its count includes its share of the bonds, so a formally empty shell has one too.", "Energies are from the valence-band top, and states are counted down to −12 eV. A shell may have gaps between its marks, so its centre is a mean and needn't be a level. Weight in a distant band can pull a mark far out, and the centre too.", "The shares of the highest filled and the lowest empty state are means over any states that are degenerate with them. Those within 0.3 eV can differ, since a flatter band nearby can outweigh that state.", "The rest of the states lies in shells that aren't named, such as most elements' outer s, or in no orbital, as between the atoms.", "These states are calculated without spin–orbit coupling, which would split Br 4p.", "The remaining notes are on the crystal's structure and ground state.", "In a crystal of molecules, the gap in r²SCAN+rVV10 was typically 35 to 45% narrower than by G₀W₀ in our tests."], "caution": "Some of these results are doubtful; see the notes after them.", "values": {"filled_shells": {"C 2p": {"electrons_per_atom": 2.7, "centre_eV": -5.15, "lower_mark_eV": -9.9, "upper_mark_eV": -1.4}, "H 1s": {"electrons_per_atom": 0.7, "centre_eV": -5.87, "lower_mark_eV": -10.2, "upper_mark_eV": -3.4}, "O 2p": {"electrons_per_atom": 4.4, "centre_eV": -4.81, "lower_mark_eV": -9.1, "upper_mark_eV": -2.0}, "N 2p": {"electrons_per_atom": 3.3, "centre_eV": -6.59, "lower_mark_eV": -11.4, "upper_mark_eV": -1.6}, "Br 4p": {"electrons_per_atom": 4.9, "centre_eV": -3.62, "lower_mark_eV": -7.0, "upper_mark_eV": -2.1}}, "shares_within_0.3_eV_of_the_valence_band_top_percent": {"C 2p": 67, "O 2p": 13, "N 2p": 11, "Br 4p": 7, "the rest": 2}, "shares_within_0.3_eV_of_the_conduction_band_bottom_percent": {"C 2p": 87, "O 2p": 3, "N 2p": 3, "Br 4p": 2, "the rest": 5}, "shares_of_the_highest_filled_state_percent": {"C 2p": 67, "O 2p": 12, "N 2p": 12, "Br 4p": 8, "the rest": 2}, "shares_of_the_lowest_empty_state_percent": {"C 2p": 87, "N 2p": 3, "Br 4p": 3, "O 2p": 2, "the rest": 5}}, "structure": {"cell": {"a": 5.413, "b": 10.036, "c": 12.123, "alpha": 88.14, "beta": 82.52, "gamma": 76.53}, "sites": [["C", "2i", 0.0183, 0.5024, 0.3168], ["C", "2i", 0.0758, 0.2257, 0.0988], ["C", "2i", 0.0504, 0.3818, 0.3866], ["C", "2i", 0.047, 0.7336, 0.0847], ["C", "2i", 0.103, 0.2869, 0.9953], ["C", "2i", 0.0966, 0.1472, 0.521], ["C", "2i", 0.1002, 0.8563, 0.8757], ["C", "2i", 0.1346, 0.7556, 0.472], ["C", "2i", 0.1545, 0.5467, 0.2273], ["C", "2i", 0.1578, 0.6394, 0.5387], ["C", "2i", 0.12, 0.9246, 0.7642], ["C", "2i", 0.2197, 0.2984, 0.74], ["C", "2i", 0.226, 0.8129, 0.0611], ["C", "2i", 0.2508, 0.8736, 0.9566], ["C", "2i", 0.2827, 0.2831, 0.3807], ["C", "2i", 0.3039, 0.167, 0.447], ["H", "2i", -0.0583, -0.0002, 0.7546], ["H", "2i", 0.1142, 0.0565, 0.5729], ["H", "2i", 0.1942, 0.2406, 0.1609], ["H", "2i", 0.1475, 0.8502, 0.6971], ["H", "2i", 0.2418, 0.3493, 0.9758], ["H", "2i", 0.2972, 0.7699, 0.4142], ["H", "2i", 0.3434, 0.827, 0.1238], ["H", "2i", 0.3382, 0.5645, 0.5337], ["H", "2i", 0.2753, 0.978, 0.7535], ["H", "2i", 0.3877, 0.9374, 0.9381], ["H", "2i", 0.4473, 0.2974, 0.3249], ["H", "2i", 0.485, 0.0921, 0.441], ["O", "2i", 0.2118, 0.4003, 0.6623], ["O", "2i", 0.4012, 0.2025, 0.7437], ["N", "2i", 0.0101, 0.6712, 0.1916], ["Br", "2i", 0.4767, 0.4692, 0.1547]], "relaxed_in": "r²SCAN+rVV10", "starting_structure": "a measured one from the Crystallography Open Database"}, "ground_state": {"method": "r²SCAN+rVV10", "program": "our DFT code", "energy_above_hull_meV_per_atom": 256, "magnetic_order": "none"}, "notes_on_the_results": {"notes": ["What a shell has below the lowest energy that is counted, as in the 2s bands of N, O and F, is left out, so its count can be short. That limit may run through a band here, so the marks and centres of H 1s and N 2p may depend on it.", "The remaining notes are on the crystal's structure and ground state.", "Its volume ends 9% smaller than in the measured structure from which it began. The calculation leaves out thermal and zero-point expansion."]}, "run_times": {"this_property": ["Our DFT code, r²SCAN+rVV10 single point with density of states (64 atoms, 45 k-points, 330-point k-mesh for the density of states): 4.8 min on 16 vCPUs (Intel Xeon)."]}}